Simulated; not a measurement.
{"formula": "V3O7", "space_group": "P1", "property": "electric field gradients and quadrupole couplings", "method": {"name": "r²SCAN+U+rVV10 (U = 1 eV on V)", "program": "dft", "known_error": "In our tests on 74 crystals, none a known magnet or with a U, 83 quadrupole couplings lay typically 10% from the measured ones, but small ones can be far off, and in four salts with nearly degenerate d orbitals Fe's Mössbauer splittings were mostly 1.6 to 3 times too large."}, "notes": ["The gradients are for atoms at rest. Vzz is the tensor's principal value of largest size. A coupling is the size of eQVzz/h, for the isotope's tabulated quadrupole moment Q (Stone, IAEA, INDC(NDS)-0833, 2021). A site's number counts its element's sites in the structure's order.", "The gradients are those of the magnetic state, whose order, uneven filling of the orbitals or slight distortion can give a site a gradient or an asymmetry that the structure's symmetry forbids. Where it makes a site's atoms differ, the largest is given. An NQR line leaves out the hyperfine field of that order, which would split it.", "The remaining notes are on the crystal's structure and ground state.", "r²SCAN+U+rVV10 can choose the wrong magnetic order, or give one to a crystal that really has none.", "A U can give moments to a compound with one d electron that really has none, as it does the metal SrVO₃, and VO₂, whose ions really pair."], "caution": "Some of these results are doubtful; see the notes after them.", "values": {"sites": {"V1": {"Vzz_1e21_V_per_m2": 2.61, "asymmetry": 0.77, "Vzz_axis": "at 28° to its shortest bond (to O)", "isotope": "51V", "quadrupole_coupling_size_MHz": 3.28, "highest_NQR_line_MHz": 0.659}, "V2": {"Vzz_1e21_V_per_m2": 2.71, "asymmetry": 0.4, "Vzz_axis": "at 26° to its shortest bond (to O)", "isotope": "51V", "quadrupole_coupling_size_MHz": 3.41, "highest_NQR_line_MHz": 0.72}, "V3": {"Vzz_1e21_V_per_m2": 3.12, "asymmetry": 0.18, "Vzz_axis": "at 16° to its shortest bond (to O)", "isotope": "51V", "quadrupole_coupling_size_MHz": 3.92, "highest_NQR_line_MHz": 0.838}, "V4": {"Vzz_1e21_V_per_m2": 2.99, "asymmetry": 0.82, "Vzz_axis": "at 83° to its shortest bond (to O)", "isotope": "51V", "quadrupole_coupling_size_MHz": 3.75, "highest_NQR_line_MHz": 0.746}, "V5": {"Vzz_1e21_V_per_m2": -3.21, "asymmetry": 0.73, "Vzz_axis": "at 21° to its shortest bond (to O)", "isotope": "51V", "quadrupole_coupling_size_MHz": 4.03, "highest_NQR_line_MHz": 0.815}, "V6": {"Vzz_1e21_V_per_m2": -3.37, "asymmetry": 0.7, "Vzz_axis": "at 19° to its shortest bond (to O)", "isotope": "51V", "quadrupole_coupling_size_MHz": 4.23, "highest_NQR_line_MHz": 0.86}, "V7": {"Vzz_1e21_V_per_m2": -4.37, "asymmetry": 0.46, "Vzz_axis": "towards a neighbouring O", "isotope": "51V", "quadrupole_coupling_size_MHz": 5.49, "highest_NQR_line_MHz": 1.15}, "V8": {"Vzz_1e21_V_per_m2": -4.77, "asymmetry": 0.42, "Vzz_axis": "towards a neighbouring O", "isotope": "51V", "quadrupole_coupling_size_MHz": 5.99, "highest_NQR_line_MHz": 1.26}, "V9": {"Vzz_1e21_V_per_m2": -4.46, "asymmetry": 0.43, "Vzz_axis": "towards a neighbouring O", "isotope": "51V", "quadrupole_coupling_size_MHz": 5.61, "highest_NQR_line_MHz": 1.18}, "V10": {"Vzz_1e21_V_per_m2": 1.17, "asymmetry": 0.94, "Vzz_axis": "at 21° to its shortest bond (to O)", "isotope": "51V", "quadrupole_coupling_size_MHz": 1.48, "highest_NQR_line_MHz": 0.286}, "V11": {"Vzz_1e21_V_per_m2": 1.06, "asymmetry": 0.18, "Vzz_axis": "at 24° to its shortest bond (to O)", "isotope": "51V", "quadrupole_coupling_size_MHz": 1.33, "highest_NQR_line_MHz": 0.285}, "V12": {"Vzz_1e21_V_per_m2": 1.95, "asymmetry": 0.58, "Vzz_axis": "at 24° to its shortest bond (to O)", "isotope": "51V", "quadrupole_coupling_size_MHz": 2.46, "highest_NQR_line_MHz": 0.508}, "V13": {"Vzz_1e21_V_per_m2": -3.15, "asymmetry": 0.85, "Vzz_axis": "at 13° to its shortest bond (to O)", "isotope": "51V", "quadrupole_coupling_size_MHz": 3.97, "highest_NQR_line_MHz": 0.783}, "V14": {"Vzz_1e21_V_per_m2": -2.95, "asymmetry": 0.9, "Vzz_axis": "towards a neighbouring O", "isotope": "51V", "quadrupole_coupling_size_MHz": 3.7, "highest_NQR_line_MHz": 0.725}, "V15": {"Vzz_1e21_V_per_m2": 2.65, "asymmetry": 0.87, "Vzz_axis": "at 87° to its shortest bond (to O)", "isotope": "51V", "quadrupole_coupling_size_MHz": 3.33, "highest_NQR_line_MHz": 0.656}, "V16": {"Vzz_1e21_V_per_m2": -2.51, "asymmetry": 0.55, "Vzz_axis": "towards a neighbouring O", "isotope": "51V", "quadrupole_coupling_size_MHz": 3.16, "highest_NQR_line_MHz": 0.656}, "V17": {"Vzz_1e21_V_per_m2": -3.1, "asymmetry": 0.37, "Vzz_axis": "towards a neighbouring O", "isotope": "51V", "quadrupole_coupling_size_MHz": 3.9, "highest_NQR_line_MHz": 0.823}, "V18": {"Vzz_1e21_V_per_m2": -3.44, "asymmetry": 0.48, "Vzz_axis": "towards a neighbouring O", "isotope": "51V", "quadrupole_coupling_size_MHz": 4.33, "highest_NQR_line_MHz": 0.906}, "O1": {"Vzz_1e21_V_per_m2": -4.94, "asymmetry": 0.4, "isotope": "17O", "quadrupole_coupling_size_MHz": 3.06, "highest_NQR_line_MHz": 0.89}, "O2": {"Vzz_1e21_V_per_m2": -1.41, "asymmetry": 0.9, "isotope": "17O", "quadrupole_coupling_size_MHz": 0.873, "highest_NQR_line_MHz": 0.235}, "O3": {"Vzz_1e21_V_per_m2": -5.52, "asymmetry": 0.22, "isotope": "17O", "quadrupole_coupling_size_MHz": 3.42, "highest_NQR_line_MHz": 1.02}, "O4": {"Vzz_1e21_V_per_m2": 1.24, "asymmetry": 0.48, "isotope": "17O", "quadrupole_coupling_size_MHz": 0.765, "highest_NQR_line_MHz": 0.22}, "O5": {"Vzz_1e21_V_per_m2": -5.43, "asymmetry": 0.29, "isotope": "17O", "quadrupole_coupling_size_MHz": 3.36, "highest_NQR_line_MHz": 0.991}, "O6": {"Vzz_1e21_V_per_m2": -5.45, "asymmetry": 0.3, "isotope": "17O", "quadrupole_coupling_size_MHz": 3.37, "highest_NQR_line_MHz": 0.993}, "O7": {"Vzz_1e21_V_per_m2": 1.22, "asymmetry": 0.43, "isotope": "17O", "quadrupole_coupling_size_MHz": 0.755, "highest_NQR_line_MHz": 0.219}, "O8": {"Vzz_1e21_V_per_m2": -5.28, "asymmetry": 0.59, "isotope": "17O", "quadrupole_coupling_size_MHz": 3.27, "highest_NQR_line_MHz": 0.926}, "O9": {"Vzz_1e21_V_per_m2": -5.12, "asymmetry": 0.67, "isotope": "17O", "quadrupole_coupling_size_MHz": 3.17, "highest_NQR_line_MHz": 0.884}, "O10": {"Vzz_1e21_V_per_m2": 1.21, "asymmetry": 0.41, "isotope": "17O", "quadrupole_coupling_size_MHz": 0.75, "highest_NQR_line_MHz": 0.218}, "O11": {"Vzz_1e21_V_per_m2": -5.42, "asymmetry": 0.68, "isotope": "17O", "quadrupole_coupling_size_MHz": 3.36, "highest_NQR_line_MHz": 0.937}, "O12": {"Vzz_1e21_V_per_m2": 1.68, "asymmetry": 0.32, "isotope": "17O", "quadrupole_coupling_size_MHz": 1.04, "highest_NQR_line_MHz": 0.305}, "O13": {"Vzz_1e21_V_per_m2": -5.26, "asymmetry": 0.24, "isotope": "17O", "quadrupole_coupling_size_MHz": 3.26, "highest_NQR_line_MHz": 0.967}, "O14": {"Vzz_1e21_V_per_m2": 1.81, "asymmetry": 0.36, "isotope": "17O", "quadrupole_coupling_size_MHz": 1.12, "highest_NQR_line_MHz": 0.327}, "O15": {"Vzz_1e21_V_per_m2": -5.32, "asymmetry": 0.27, "isotope": "17O", "quadrupole_coupling_size_MHz": 3.29, "highest_NQR_line_MHz": 0.974}, "O16": {"Vzz_1e21_V_per_m2": -5.34, "asymmetry": 0.28, "isotope": "17O", "quadrupole_coupling_size_MHz": 3.3, "highest_NQR_line_MHz": 0.976}, "O17": {"Vzz_1e21_V_per_m2": 1.66, "asymmetry": 0.3, "isotope": "17O", "quadrupole_coupling_size_MHz": 1.03, "highest_NQR_line_MHz": 0.302}, "O18": {"Vzz_1e21_V_per_m2": 1.7, "asymmetry": 0.64, "isotope": "17O", "quadrupole_coupling_size_MHz": 1.06, "highest_NQR_line_MHz": 0.296}, "O19": {"Vzz_1e21_V_per_m2": -5.12, "asymmetry": 0.35, "isotope": "17O", "quadrupole_coupling_size_MHz": 3.17, "highest_NQR_line_MHz": 0.928}, "O20": {"Vzz_1e21_V_per_m2": -5.32, "asymmetry": 0.32, "isotope": "17O", "quadrupole_coupling_size_MHz": 3.29, "highest_NQR_line_MHz": 0.969}, "O21": {"Vzz_1e21_V_per_m2": 1.62, "asymmetry": 0.59, "isotope": "17O", "quadrupole_coupling_size_MHz": 1.0, "highest_NQR_line_MHz": 0.284}, "O22": {"Vzz_1e21_V_per_m2": -5.16, "asymmetry": 0.37, "isotope": "17O", "quadrupole_coupling_size_MHz": 3.19, "highest_NQR_line_MHz": 0.933}, "O23": {"Vzz_1e21_V_per_m2": 1.53, "asymmetry": 0.83, "isotope": "17O", "quadrupole_coupling_size_MHz": 0.945, "highest_NQR_line_MHz": 0.257}, "O24": {"Vzz_1e21_V_per_m2": -5.76, "asymmetry": 0.33, "isotope": "17O", "quadrupole_coupling_size_MHz": 3.56, "highest_NQR_line_MHz": 1.05}, "O25": {"Vzz_1e21_V_per_m2": 1.24, "asymmetry": 0.11, "isotope": "17O", "quadrupole_coupling_size_MHz": 0.767, "highest_NQR_line_MHz": 0.23}, "O26": {"Vzz_1e21_V_per_m2": -5.68, "asymmetry": 0.3, "isotope": "17O", "quadrupole_coupling_size_MHz": 3.52, "highest_NQR_line_MHz": 1.04}, "O27": {"Vzz_1e21_V_per_m2": -5.72, "asymmetry": 0.34, "isotope": "17O", "quadrupole_coupling_size_MHz": 3.54, "highest_NQR_line_MHz": 1.04}, "O28": {"Vzz_1e21_V_per_m2": 1.26, "asymmetry": 0.23, "isotope": "17O", "quadrupole_coupling_size_MHz": 0.782, "highest_NQR_line_MHz": 0.232}, "O29": {"Vzz_1e21_V_per_m2": -4.89, "asymmetry": 0.58, "isotope": "17O", "quadrupole_coupling_size_MHz": 3.03, "highest_NQR_line_MHz": 0.858}, "O30": {"Vzz_1e21_V_per_m2": -4.79, "asymmetry": 0.63, "isotope": "17O", "quadrupole_coupling_size_MHz": 2.96, "highest_NQR_line_MHz": 0.834}, "O31": {"Vzz_1e21_V_per_m2": 1.22, "asymmetry": 0.36, "isotope": "17O", "quadrupole_coupling_size_MHz": 0.754, "highest_NQR_line_MHz": 0.221}, "O32": {"Vzz_1e21_V_per_m2": -4.89, "asymmetry": 0.58, "isotope": "17O", "quadrupole_coupling_size_MHz": 3.02, "highest_NQR_line_MHz": 0.857}, "O33": {"Vzz_1e21_V_per_m2": 1.48, "asymmetry": 0.02, "isotope": "17O", "quadrupole_coupling_size_MHz": 0.914, "highest_NQR_line_MHz": 0.274}, "O34": {"Vzz_1e21_V_per_m2": -5.23, "asymmetry": 0.35, "isotope": "17O", "quadrupole_coupling_size_MHz": 3.23, "highest_NQR_line_MHz": 0.948}, "O35": {"Vzz_1e21_V_per_m2": -5.35, "asymmetry": 0.3, "isotope": "17O", "quadrupole_coupling_size_MHz": 3.31, "highest_NQR_line_MHz": 0.976}, "O36": {"Vzz_1e21_V_per_m2": 1.52, "asymmetry": 0.11, "isotope": "17O", "quadrupole_coupling_size_MHz": 0.94, "highest_NQR_line_MHz": 0.281}, "O37": {"Vzz_1e21_V_per_m2": -5.11, "asymmetry": 0.29, "isotope": "17O", "quadrupole_coupling_size_MHz": 3.16, "highest_NQR_line_MHz": 0.933}, "O38": {"Vzz_1e21_V_per_m2": 1.59, "asymmetry": 0.12, "isotope": "17O", "quadrupole_coupling_size_MHz": 0.985, "highest_NQR_line_MHz": 0.295}, "O39": {"Vzz_1e21_V_per_m2": 1.66, "asymmetry": 0.94, "isotope": "17O", "quadrupole_coupling_size_MHz": 1.03, "highest_NQR_line_MHz": 0.275}, "O40": {"Vzz_1e21_V_per_m2": -4.95, "asymmetry": 0.38, "isotope": "17O", "quadrupole_coupling_size_MHz": 3.06, "highest_NQR_line_MHz": 0.895}, "O41": {"Vzz_1e21_V_per_m2": -1.58, "asymmetry": 0.98, "isotope": "17O", "quadrupole_coupling_size_MHz": 0.977, "highest_NQR_line_MHz": 0.259}, "O42": {"Vzz_1e21_V_per_m2": -4.89, "asymmetry": 0.43, "isotope": "17O", "quadrupole_coupling_size_MHz": 3.03, "highest_NQR_line_MHz": 0.878}}}, "structure": {"cell": {"a": 9.545, "b": 10.013, "c": 10.137, "alpha": 61.38, "beta": 84.43, "gamma": 81.53}, "sites": [["V", "1a", 0, 0, 0], ["V", "1a", 0.0229, 0.5105, 0.5143], ["V", "1a", 0.0804, 0.4747, 0.0275], ["V", "1a", 0.1378, 0.8082, 0.3682], ["V", "1a", 0.1885, 0.8518, 0.8483], ["V", "1a", 0.2206, 0.3231, 0.3216], ["V", "1a", 0.2942, 0.9831, 0.0899], ["V", "1a", 0.3294, 0.4324, 0.5072], ["V", "1a", 0.3699, 0.5608, 0.9536], ["V", "1a", 0.4926, 0.7602, 0.4196], ["V", "1a", 0.5346, 0.8977, 0.8425], ["V", "1a", 0.5735, 0.3231, 0.2737], ["V", "1a", 0.6444, 0.994, 0.045], ["V", "1a", 0.6755, 0.4633, 0.5141], ["V", "1a", 0.7234, 0.5147, 0.9905], ["V", "1a", 0.7856, 0.8335, 0.3327], ["V", "1a", 0.8417, 0.8066, 0.8585], ["V", "1a", 0.8645, 0.3295, 0.3529], ["O", "1a", 0.0326, 0.3948, 0.243], ["O", "1a", 0.0676, 0.3559, 0.972], ["O", "1a", 0.0977, 0.9608, 0.1769], ["O", "1a", 0.1108, 0.8813, 0.4745], ["O", "1a", 0.1563, 0.3641, 0.4782], ["O", "1a", 0.1753, 0.652, 0.8896], ["O", "1a", 0.1868, 0.9599, 0.676], ["O", "1a", 0.2039, 0.5991, 0.4896], ["O", "1a", 0.2042, 0.9755, 0.9376], ["O", "1a", 0.2435, 0.1474, 0.3779], ["O", "1a", 0.2715, 0.4188, 0.1157], ["O", "1a", 0.3094, 0.1455, 0.0682], ["O", "1a", 0.3281, 0.8306, 0.2849], ["O", "1a", 0.3606, 0.3064, 0.6723], ["O", "1a", 0.38, 0.765, 0.9008], ["O", "1a", 0.3903, 0.3806, 0.3547], ["O", "1a", 0.4218, 0.5147, 0.8283], ["O", "1a", 0.435, 0.8064, 0.5441], ["O", "1a", 0.4711, 0.9401, 0.0113], ["O", "1a", 0.4835, 0.5479, 0.463], ["O", "1a", 0.4993, 0.0225, 0.6772], ["O", "1a", 0.5331, 0.4926, 0.0715], ["O", "1a", 0.5507, 0.1605, 0.2992], ["O", "1a", 0.5981, 0.8973, 0.2471], ["O", "1a", 0.6197, 0.1696, 0.99], ["O", "1a", 0.6657, 0.3443, 0.4237], ["O", "1a", 0.6659, 0.7208, 0.8728], ["O", "1a", 0.6744, 0.3543, 0.6864], ["O", "1a", 0.6948, 0.666, 0.473], ["O", "1a", 0.7135, 0.9532, 0.885], ["O", "1a", 0.7464, 0.4423, 0.8837], ["O", "1a", 0.7721, 0.3582, 0.1851], ["O", "1a", 0.794, 0.9518, 0.3895], ["O", "1a", 0.8295, 0.919, 0.1256], ["O", "1a", 0.8677, 0.4563, 0.4395], ["O", "1a", 0.8853, 0.8517, 0.6915], ["O", "1a", 0.8933, 0.5984, 0.9853], ["O", "1a", 0.9144, 0.1592, 0.4647], ["O", "1a", 0.9377, 0.1663, 0.8882], ["O", "1a", 0.9681, 0.725, 0.3726], ["O", "1a", 0.9721, 0.4694, 0.679], ["O", "1a", 0.9956, 0.8572, 0.9214]], "relaxed_in": "r²SCAN+U+rVV10 (U = 1 eV on V)", "starting_structure": "a calculated one from the Alexandria database"}, "ground_state": {"method": "r²SCAN+U+rVV10", "program": "dft", "energy_above_hull_meV_per_atom": 125, "magnetic_order": "ferrimagnetic"}, "notes_on_the_results": {"notes": ["By Löwdin's projections, V7's d orbitals hold 3.20 electrons, and dxy + dx²−y² − (dxz + dyz)/2 − dz² is −0.48, with z along the axis of Vzz; V8's d orbitals hold 3.20 electrons, and dxy + dx²−y² − (dxz + dyz)/2 − dz² is −0.50, with z along the axis of Vzz; V9's d orbitals hold 3.19 electrons, and dxy + dx²−y² − (dxz + dyz)/2 − dz² is −0.50, with z along the axis of Vzz. These counts move charge from anions to cations, so they compare only between sites with like neighbours, and to about 0.03 electron. A positive imbalance makes Vzz more positive, but uneven p orbitals, which aren't counted, often outweigh it.", "Where the asymmetry is near 1, Vzz's sign and axis say little.", "The remaining notes are on the crystal's structure and ground state.", "The crystal's relaxation moved far from the starting structure.", "The crystal's relaxation began in space group P31c with 60 atoms in the primitive cell, and didn't keep that symmetry.", "Another structure of this formula, one from the Materials Project in space group C2/c, lies 118 meV per atom below the crystal.", "The electrons with a U may settle in several states, and this is the lowest that a search found in this cell."]}, "run_times": {"this_property": ["r²SCAN+U+rVV10 single point with electric field gradients (60 atoms, 4×4×4 k-mesh, spin-polarised): 87 min on 16 vCPUs (Intel Xeon).", "r²SCAN+U+rVV10 single point (60 atoms, 4×4×4 k-mesh, spin-polarised): 15 min on 16 vCPUs (Intel Xeon).", "Together these used 27 vCPU-hours."]}}